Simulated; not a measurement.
{"fragment": "O", "formula": "O", "covered_by": "CHC*, 4 in the cell, or 3.7 a nm²", "face": "Rh(211)", "about": "Part of a network of reactions for the thermal atomic layer deposition of Rh on itself. The slab was cut from the crystal at rev-vdW-DF2's lattice (a = 3.811 Å), and is 8.4 Å thick, with its lowest 50% of atoms held. It has (111) terraces three atoms wide, between (100) steps. In rev-vdW-DF2's tests of this slab with Cl, CO and an adatom, a finer k-mesh than the energies' moved an energy of adsorption by up to 0.02 eV (1.3%), a wider cell (where the site was the same) by 0.006 eV (0.4%), and more held layers by 0.03 eV (1.7%), where the percentages are of those energies' mean size. The clean slab has no moment in rev-vdW-DF2, but r²SCAN+rVV10 has a magnetic state that is 2 meV an atom lower, which isn't used.", "method": "Plane-wave PAW DFT in our DFT code. rev-vdW-DF2 made the structures and vibrations, from starts that learned potentials proposed, and r²SCAN+rVV10, optB88-vdW and RPBE are single points on those structures. optB88-vdW is close kin to rev-vdW-DF2, so their agreement shows little. RPBE has no dispersion, so it binds large fragments too weakly, to the slab and to each other. A star marks what is adsorbed. Energies are electronic, with no zero-point energy unless they say so. PET-MAD ran with D3 dispersion. The slab is Rh72, with its lowest 36 atoms held, in a cell of 1.07 nm² by 22.5 Å, with a dipole correction. Its k-mesh is 2×2 shifted for structures and 3×3 for energies, which are extrapolated from a Gaussian smearing of 0.2 eV. Each energy had a search for lower electronic states. rev-vdW-DF2's also tested for a magnet, and the other methods have spin only where it found one. In a bond or a structure the slab's atoms are marked (s) and the layer's (l), and z is from the slab's highest atom under the layer alone. Atoms count as bonded within 1.22 times the sum of their covalent radii plus 0.1 Å, and hollows of different stacking aren't told apart. Wavenumbers are with the slab held still, so by the reduced mass the stretch of a bond to one of its atoms is too low, by up to about half where that atom is much the lighter. The layer is held still too, so the stretch of a heavy atom's bond to one of its light atoms can be several times too low. The layer's copies are spectators, and whatever the equation names is added to them. Every structure has that same count, which stay whole on the slab but are arranged anew, and its energy is taken against the layer alone, as its own search arranged it, which needn't be the lowest way. What is added can squeeze the spectators into the rest of a small cell, which can cost more than on a wide face at this coverage. Only a metal atom that is added, bare or in a complex, may bond to spectators, and not if one of its ligands is their like. Any other bond to one counts as another species, and so as another step. Whether such a layer would form, or last at a process's temperature, isn't tested here.", "the_layer_alone_in_rev-vdW-DF2": {"copies_by_their_bonds": {"C to 2 Rh; C to 3 Rh": 4}}, "known_errors": ["Against 9 binding energies of H, O and small molecules on Ru, Rh and Ir, derived from measurements, the mean absolute error was 0.33 eV (29% of the mean size) in rev-vdW-DF2, 0.49 (43%) in r²SCAN+rVV10, 0.33 (29%) in optB88-vdW and 0.29 (25%) in RPBE. In rev-vdW-DF2, all of them were too strong. RPBE's error is mostly that of NH₃ and two alkanes, which it binds too weakly or not at all. In rev-vdW-DF2, 7 differences between them of over 0.2 eV (0.61 on average) were 25% off, and 100% had the right sign. So rev-vdW-DF2 missed our pass mark (0.2 eV and 25%, with differences under 50% off and 85% right in sign). Trends between faces are barely tested. No measured case had a halogen, a precursor or a large ligand, or was on Mo or a compound.", "That check is of clean faces. Among spectators only two values were checked, water's binding among O on Ru and CO's barrier to burning among O on Rh (with 0.44 of a layer, against the measured 0.5), and the mean absolute error was 0.18 eV (20% of the mean size) in rev-vdW-DF2, 0.33 (37%) in r²SCAN+rVV10, 0.18 (21%) in optB88-vdW and 0.27 (30%) in RPBE. These are too few for a pass.", "A lower arrangement may exist. A fragment that is no step's reactant has seldom had such a start.", "Of 161 random states and tops on covered faces, a search twice as long from another seed found one lower by over 0.1 eV for 29 (18%), by 1.12 eV at most, and only a higher one for 25. It found one for 1 of the 2 that had none.", "In 14 random cases with no spin in the narrower cells, VASP's r²SCAN+rVV10 gave the saddles' heights over their two ends within 0.008 eV of this program's on average (1.0% of their mean size), and 0.04 eV at worst."], "search": "The learned potential PET-MAD relaxed 68 starts, and then 32 changes to the lowest. Another learned potential relaxed the lowest again. DFT relaxed 4 of the proposed structures.", "reaction": "H2O(g) → O* + H2(g)", "its_energy_eV": {"covered": {"rev-vdW-DF2": 0.43, "r²SCAN+rVV10": 0.45, "optB88-vdW": 0.38, "RPBE": 0.84, "range": "0.46 eV, 88% of their mean size (0.07 eV without RPBE)", "signs": "agree"}, "clean": {"rev-vdW-DF2": 0.09, "r²SCAN+rVV10": 0.11, "optB88-vdW": 0.03, "RPBE": 0.37}}, "rise_from_the_clean_face_eV": {"rev-vdW-DF2": 0.33, "r²SCAN+rVV10": 0.35, "optB88-vdW": 0.34, "RPBE": 0.47, "range": "0.14 eV, 38% of their mean size (0.02 eV without RPBE)", "signs": "agree"}, "in_rev-vdW-DF2": {"bonded": "O to 3 Rh", "bonded_on_the_clean_face": "O to 2 Rh", "bonds_to_the_slab_Å": {"O1–Rh(s)": [1.98, 1.98, 2.01]}, "bader_charge_e": -0.76, "work_function_eV": {"the_layer_alone": 4.57, "with_it": 4.67}, "wavenumbers_cm-1": "323 364 457", "to_the_nearest_spectators_Å": ["O1–C(l) 3.62", "O1–C(l) 3.62", "O1–C(l) 4.11"], "structure_Å": "O1 0.00 0.00 0.84; Rh(s) -0.71 -0.86 -0.83; Rh(s) -0.40 1.72 -0.06; Rh(s) 1.76 -0.05 -0.06; C(l) -0.45 3.59 0.78; C(l) 3.61 0.28 0.78; C(l) 0.09 -3.99 -0.13"}, "run_times": ["a search for a fragment's layers with the learned potential PET-MAD (126 atoms): 5,119 s on 16 vCPUs (AMD EPYC).", "anneals by molecular dynamics, and relaxations with a learned potential, and not DFT (84 atoms): 126 s on one shared H100.", "relaxations with a learned potential, and not DFT, 2 runs (84 to 85 atoms): 1 s each on one shared H100.", "rev-vdW-DF2 relaxation of a slab in our DFT code, 8 runs (84 to 85 atoms): 58 to 167 s each on 16 vCPUs (AMD EPYC, Intel Xeon).", "rev-vdW-DF2 single point on a slab in our DFT code, with a search for lower electronic states, 4 runs (84 to 85 atoms): 37 to 471 s each on 16 vCPUs (AMD EPYC, Intel Xeon).", "a search for a fragment's poses with the learned potential PET-MAD (73 atoms): 37 s on 16 vCPUs (AMD EPYC).", "a search for a fragment's poses among spectators with the learned potential PET-MAD (85 atoms): 219 s on 16 vCPUs (Intel Xeon).", "r²SCAN+rVV10 single point on a slab in our DFT code, with a search for lower electronic states, 2 runs (84 to 85 atoms): 183 to 193 s each on 16 vCPUs (AMD EPYC, Intel Xeon).", "optB88-vdW single point on a slab in our DFT code, with a search for lower electronic states, 2 runs (84 to 85 atoms): 43 to 63 s each on 16 vCPUs (AMD EPYC, Intel Xeon).", "RPBE single point on a slab in our DFT code, with a search for lower electronic states, 2 runs (84 to 85 atoms): 48 to 73 s each on 16 vCPUs (AMD EPYC, Intel Xeon).", "rev-vdW-DF2 force constants of an adsorbate by finite differences in our DFT code (85 atoms): 146 s on 16 vCPUs (Intel Xeon)."]}